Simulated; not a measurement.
{"material": "TiAl₂ on 6H-SiC(000-1)", "family": "contacts to silicon carbide", "design": {"semiconductor": "6H-SiC", "face": "(000-1)", "contact": "TiAl2"}, "name": "TiAl₂ on 6H-SiC(000-1)", "semiconductor": "6H-SiC", "semiconductor_face": "(000-1)", "contact": "TiAl2", "contact_structure": "relaxed from COD 1528043", "contact_space_group": "Cmmm", "spin": "none, so any magnetic order is left out", "terminating_element": null, "segregated_element": null, "method": "Periodic cells of alternating semiconductor and contact, each with two interfaces and its own orientation of the contact, which takes the strain. The learned potential PET-MAD chose each cell's endings and arrangement. Our DFT code then relaxed all but the semiconductor's middle in r²SCAN (PAW, 480 eV). A barrier joins r²SCAN's Fermi level to the bulk's HSE06 band edges through the electrostatic potential in that middle, with spin–orbit coupling in the valence edge. It is the named face's, and the interface energy is the mean of that face's and the opposite one's. The interface energy is against the bulk semiconductor and the strained contact, whose strain energy is the learned potential's, at the chemical potentials given, which are in the middle of any range that is left free, and against the pure element for any added atoms. That with no reservoir has each cell at the potentials that favour it least, of those that the two crystals allow. A relaxation has settled once its forces are under 0.12 eV/Å and the next step promises under 0.03 eV, or once they are under 0.35 eV/Å and two steps have gained under 0.03 eV.", "check_against_measurements": {"summary": "This method failed its comparison with measurements on such contacts. Against 8 published barriers of cleanly laid or reacted contacts on bare 6H-SiC, it was 0.39 eV off (root mean square), and 0.18 eV too high on average. Seven more, on oxygen-covered 3C-SiC, were 0.71 eV too low. Over all 15, the difference between two contacts was 0.51 eV off, which is worse than the 0.41 eV of predicting none, and had the right sign in only 12 of 23 pairs that differ by 0.2 eV or more. Most compounds, and interface energies, are unchecked. The calculated gaps are 0.11 to 0.14 eV under the measured ones in Hara's thesis (Kyoto University). So these values are this method's, and aren't known to be a real contact's.", "properties": {}}, "notes": ["on this polar face the barrier is rough, as the potential's slope in the semiconductor's middle is followed in a straight line to the face", "every interface is clean and at 0 K; the search lets the outer 3 to 4 Å of each crystal mix, which for a reactive metal can take up most or all of the contact, as that may be only 11 Å thick", "the search is short and can miss the lowest arrangement, and the barriers have no image lowering or band bending", "the k-mesh is shifted to leave out the zone's centre, so states at a band's very edge aren't sampled; a negative barrier means that the Fermi level lies in the band, and its size is rough", "VASP supplied the band edges' small steps from the k-mesh to the true extrema, and the spin–orbit shift", "the search could add or remove outer atoms, so the element that meets the contact needn't be the one that usually ends this face"], "electron_barrier_eV": 1.51, "hole_barrier_eV": 1.4, "hse06_band_gap_eV": 2.91, "interface_energy_J_per_m2": 1.59, "interface_energy_with_no_reservoir_J_per_m2": 1.95, "values_are": "means over the cells", "cells_without_a_result": 0, "barrier_standard_error_eV": 0.53, "barrier_standard_error_is": "from these cells' scatter", "chemical_potentials_against_the_elements_eV": {"Si": -0.36, "C": -0.36, "Ti": -0.71, "Al": -0.36}, "cells": [{"contact_face": "(010)", "contact_strains_percent": [-0.7, -4.9], "area_angstrom2": 73.8, "formula": "C76Al50Si72Ti30", "electron_barrier_eV": 0.99, "hole_barrier_eV": 1.92, "interface_energy_J_per_m2": 1.65, "rough_electron_barrier_at_the_opposite_face_eV": 1.0, "k_mesh": [6, 2, 1], "largest_force_eV_per_angstrom": 0.066, "relaxation_settled": true, "thickest_mixed_layer_angstrom": 0.9, "contact_atoms": 80, "contact_atoms_over_3.6_angstrom_from_the_semiconductors": 55, "structure_from_the_learned_potential": {"lattice_angstrom": [[4.615, 2.664, 0.0], [-9.23, 10.658, 0.0], [1.674, -3.675, 36.953]], "species": ["Ti", "Ti", "Ti", "Al", "Al", "Ti", "Ti", "Al", "Al", "Al", "C", "Al", "Al", "Al", "Al", "Ti", "Al", "Ti", "Ti", "Ti", "Ti", "C", "C", "C", "Si", "Si", "Si", "Si", "Si", "Si", "Si", "Si", "C", "C", "C", "C", "C", "C", "C", "C", "C", "Si", "Si", "Si", "Si", "Si", "Si", "Si", "Si", "Si", "Si", "C", "C", "C", "C", "C", "C", "C", "C", "C", "Si", "Si", "Si", "Si", "Si", "Si", "Si", "Si", "Si", "C", "C", "C", "C", "C", "C", "C", "C", "C", "Si", "Si", "Si", "Si", "Si", "Si", "Si", "Si", "Si", "C", "C", "C", "C", "C", "C", "C", "C", "C", "Si", "Si", "Si", "Si", "Si", "Si", "Si", "Si", "Si", "C", "C", "C", "C", "C", "C", "C", "C", "C", "Si", "Si", "Si", "Si", "Si", "Si", "Si", "Si", "Si", "C", "C", "C", "C", "C", "C", "C", "C", "C", "Si", "Si", "Si", "Si", "Si", "Si", "Si", "Si", "Si", "C", "C", "C", "C", "C", "C", "C", "C", "C", "Si", "Si", "Si", "Si", "Si", "Si", "Si", "Si", "Si", "C", "C", "C", "C", "C", "C", "C", "C", "C", "Ti", "Ti", "Ti", "Ti", "Ti", "Al", "Al", "Al", "Al", "Al", "Al", "Al", "Al", "Al", "Al", "Ti", "Ti", "Ti", "Ti", "Ti", "Al", "Al", "Al", "Al", "Al", "Al", "Al", "Al", "Al", "Al", "Ti", "Ti", "Ti", "Ti", "Ti", "Al", "Al", "Al", "Al", "Al", "Al", "Al", "Al", "Al", "Al", "Ti", "Ti", "Ti", "Ti", "Ti", "Al", "Al", "Al", "Al", "Al", "Al", "Al", "Al", "Al", "Al"], "cartesian_positions_angstrom": [[2.32, 4.513, -12.65], [-5.116, 6.654, -12.752], [-4.18, 10.362, -12.705], [-2.804, 7.982, -12.642], [-6.517, 9.081, -12.568], [-1.49, 5.545, -12.52], [-7.866, 11.478, -12.54], [0.83, 6.832, -12.332], [-5.552, 12.784, -12.361], [0.001, 3.217, -12.296], [-5.032, 6.572, -10.65], [-4.65, 8.538, -10.629], [-3.68, 12.08, -10.522], [-1.919, 3.409, -10.462], [-1.205, 7.445, -10.432], [-2.31, 9.824, -10.501], [1.914, 2.958, -10.38], [-0.15, 1.171, -10.17], [-6.17, 11.006, -10.082], [0.099, 5.238, -9.986], [-3.294, 5.861, -9.957], [-0.01, 3.206, -9.693], [-6.393, 9.016, -9.709], [-2.973, 8.165, -9.596], [-3.025, 3.546, -7.938], [-1.473, 6.239, -7.919], [-4.6, 11.562, -7.933], [1.52, 0.93, -7.908], [-6.197, 8.869, -7.88], [0.009, 3.446, -7.847], [-3.071, 8.761, -7.844], [3.049, 3.552, -7.884], [-3.04, 5.338, -7.308], [0.036, 5.287, -7.345], [-6.163, 10.669, -7.316], [-0.001, 0.006, -7.266], [-3.096, 10.601, -7.281], [-1.546, 2.659, -7.208], [1.554, 2.661, -7.195], [-4.66, 7.993, -7.217], [-1.508, 7.963, -7.179], [-4.63, 6.218, -7.8], [-6.157, 10.673, -5.376], [-4.631, 7.997, -5.33], [-3.09, 10.648, -5.364], [-3.065, 5.336, -5.366], [-1.526, 7.986, -5.312], [-1.541, 2.664, -5.334], [0.013, 5.322, -5.386], [0.002, 0.008, -5.358], [1.55, 2.666, -5.324], [1.541, 0.886, -4.724], [-6.169, 8.891, -4.738], [-4.62, 11.547, -4.739], [-4.602, 6.218, -4.716], [-3.079, 8.877, -4.719], [1.532, 6.225, -4.74], [-1.525, 6.202, -4.734], [3.086, 3.555, -4.708], [0.003, 3.56, -4.727], [1.538, 0.888, -2.831], [-6.153, 8.882, -2.831], [-4.615, 11.546, -2.831], [-4.615, 6.217, -2.831], [-3.077, 8.882, -2.831], [1.538, 6.217, -2.831], [-1.538, 6.217, -2.831], [3.077, 3.553, -2.831], [0.0, 3.553, -2.831], [0.0, 1.776, -2.204], [-7.692, 9.77, -2.204], [-6.153, 12.434, -2.204], [-1.538, 9.77, -2.204], [-4.615, 9.77, -2.204], [0.0, 7.105, -2.204], [-3.077, 7.105, -2.204], [1.538, 4.441, -2.204], [-1.538, 4.441, -2.204], [0.0, 1.776, -0.317], [-7.692, 9.77, -0.317], [-6.153, 12.434, -0.317], [-1.538, 9.77, -0.317], [-4.615, 9.77, -0.317], [0.0, 7.105, -0.317], [-3.077, 7.105, -0.317], [1.538, 4.441, -0.317], [-1.538, 4.441, -0.317], [-6.153, 10.658, 0.307], [-4.615, 7.993, 0.307], [-3.077, 10.658, 0.307], [-3.077, 5.329, 0.307], [-1.538, 7.993, 0.307], [-1.538, 2.664, 0.307], [0.0, 5.329, 0.307], [0.0, 0.0, 0.307], [1.538, 2.664, 0.307], [-6.153, 10.658, 2.2], [-4.615, 7.993, 2.2], [-3.077, 10.658, 2.2], [-3.077, 5.329, 2.2], [-1.538, 7.993, 2.2], [-1.538, 2.664, 2.2], [0.0, 5.329, 2.2], [0.0, 0.0, 2.2], [1.538, 2.664, 2.2], [0.0, 1.776, 2.831], [-7.692, 9.77, 2.831], [-6.153, 12.434, 2.831], [-1.538, 9.77, 2.831], [-4.615, 9.77, 2.831], [0.0, 7.105, 2.831], [-3.077, 7.105, 2.831], [1.538, 4.441, 2.831], [-1.538, 4.441, 2.831], [0.001, 1.775, 4.713], [-7.69, 9.767, 4.717], [-6.153, 12.431, 4.711], [-1.54, 9.768, 4.72], [-4.615, 9.764, 4.718], [-0.002, 7.105, 4.718], [-3.077, 7.101, 4.72], [1.538, 4.441, 4.711], [-1.537, 4.44, 4.717], [1.541, 0.887, 5.345], [-6.152, 8.878, 5.358], [-4.615, 11.54, 5.342], [-4.619, 6.217, 5.356], [-3.076, 8.875, 5.356], [1.537, 6.218, 5.342], [-1.538, 6.217, 5.358], [3.075, 3.55, 5.333], [0.003, 3.553, 5.346], [3.072, 3.548, 7.206], [-4.621, 11.538, 7.218], [1.537, 6.213, 7.219], [-4.618, 6.218, 7.237], [-3.076, 8.874, 7.238], [1.539, 0.887, 7.226], [0.004, 3.549, 7.228], [-6.157, 8.88, 7.245], [-1.536, 6.213, 7.244], [4.61, 2.66, 7.817], [-1.537, 2.659, 7.827], [-3.085, 5.327, 7.855], [-3.085, 10.647, 7.86], [-6.156, 10.657, 7.867], [1.541, 2.661, 7.861], [0.005, 5.324, 7.866], [-4.613, 7.991, 7.886], [-1.536, 7.992, 7.886], [4.599, 2.664, 9.69], [-1.531, 2.652, 9.707], [-3.075, 5.312, 9.737], [-3.094, 10.655, 9.745], [0.056, 5.327, 9.757], [-6.141, 10.688, 9.762], [1.576, 2.68, 9.757], [-4.599, 8.039, 9.78], [-1.491, 7.977, 9.781], [1.502, 0.876, 10.386], [3.121, 3.572, 10.383], [-1.526, 6.181, 10.392], [-4.597, 11.587, 10.392], [-3.015, 3.558, 10.386], [-6.18, 8.898, 10.389], [-0.005, 3.529, 10.394], [-4.584, 6.243, 10.466], [-3.03, 8.887, 10.468], [0.218, 1.863, 11.955], [-7.584, 9.916, 11.968], [-1.253, 4.559, 11.984], [-2.832, 6.96, 12.017], [-6.078, 7.401, 12.017], [-5.334, 11.506, 12.349], [2.574, 3.263, 12.356], [1.271, 5.65, 12.356], [-0.214, 7.864, 12.399], [-3.957, 9.229, 12.409], [4.497, 2.728, 14.075], [0.643, 3.745, 14.088], [-2.923, 4.927, 14.137], [-5.846, 9.584, 14.156], [-2.068, 8.537, 14.209], [2.1, 1.38, 14.298], [-1.593, 2.455, 14.306], [-3.448, 10.94, 14.357], [-4.394, 7.248, 14.361], [-0.646, 6.142, 14.369], [-0.21, 8.026, 16.269], [-1.121, 4.297, 16.269], [-7.604, 10.17, 16.268], [-3.909, 9.103, 16.284], [2.567, 3.235, 16.224], [-6.215, 7.77, 16.285], [-2.524, 6.7, 16.277], [0.257, 1.904, 16.236], [-5.298, 11.506, 16.231], [1.19, 5.634, 16.239], [-4.362, 7.239, 18.181], [-0.658, 6.165, 18.168], [2.107, 1.377, 18.17], [-3.453, 10.975, 18.182], [-1.595, 2.419, 18.164], [-2.059, 8.579, 18.37], [-2.97, 4.831, 18.358], [4.411, 2.705, 18.367], [-5.756, 9.642, 18.377], [0.717, 3.753, 18.352], [-0.214, 8.044, 20.257], [-1.124, 4.288, 20.258], [-7.589, 10.168, 20.296], [-3.901, 9.12, 20.287], [2.564, 3.215, 20.283], [-6.206, 7.786, 20.484], [-2.528, 6.716, 20.433], [0.259, 1.878, 20.482], [-5.279, 11.501, 20.493], [1.187, 5.618, 20.439], [-2.063, 8.585, 22.387], [-2.986, 4.847, 22.302], [4.406, 2.696, 22.439], [-5.724, 9.642, 22.432], [0.723, 3.731, 22.376], [-3.408, 10.978, 22.434], [-4.369, 7.256, 22.392], [-1.582, 2.404, 22.385], [2.089, 1.364, 22.456], [-0.683, 6.176, 22.308]]}, "structure_relaxed_in_r2scan": {"lattice_angstrom": [[4.615, 2.664, 0.0], [-9.23, 10.658, 0.0], [1.695, -3.73, 37.048]], "species": ["Ti", "Ti", "Ti", "Al", "Al", "Ti", "Ti", "Al", "Al", "Al", "C", "Al", "Al", "Al", "Al", "Ti", "Al", "Ti", "Ti", "Ti", "Ti", "C", "C", "C", "Si", "Si", "Si", "Si", "Si", "Si", "Si", "Si", "C", "C", "C", "C", "C", "C", "C", "C", "C", "Si", "Si", "Si", "Si", "Si", "Si", "Si", "Si", "Si", "Si", "C", "C", "C", "C", "C", "C", "C", "C", "C", "Si", "Si", "Si", "Si", "Si", "Si", "Si", "Si", "Si", "C", "C", "C", "C", "C", "C", "C", "C", "C", "Si", "Si", "Si", "Si", "Si", "Si", "Si", "Si", "Si", "C", "C", "C", "C", "C", "C", "C", "C", "C", "Si", "Si", "Si", "Si", "Si", "Si", "Si", "Si", "Si", "C", "C", "C", "C", "C", "C", "C", "C", "C", "Si", "Si", "Si", "Si", "Si", "Si", "Si", "Si", "Si", "C", "C", "C", "C", "C", "C", "C", "C", "C", "Si", "Si", "Si", "Si", "Si", "Si", "Si", "Si", "Si", "C", "C", "C", "C", "C", "C", "C", "C", "C", "Si", "Si", "Si", "Si", "Si", "Si", "Si", "Si", "Si", "C", "C", "C", "C", "C", "C", "C", "C", "C", "Ti", "Ti", "Ti", "Ti", "Ti", "Al", "Al", "Al", "Al", "Al", "Al", "Al", "Al", "Al", "Al", "Ti", "Ti", "Ti", "Ti", "Ti", "Al", "Al", "Al", "Al", "Al", "Al", "Al", "Al", "Al", "Al", "Ti", "Ti", "Ti", "Ti", "Ti", "Al", "Al", "Al", "Al", "Al", "Al", "Al", "Al", "Al", "Al", "Ti", "Ti", "Ti", "Ti", "Ti", "Al", "Al", "Al", "Al", "Al", "Al", "Al", "Al", "Al", "Al"], "cartesian_positions_angstrom": [[2.298, 4.576, -12.683], [-5.135, 6.716, -12.86], [-4.215, 10.41, -12.751], [-2.826, 8.029, -12.716], [-6.554, 9.13, -12.653], [-1.511, 5.599, -12.603], [-7.908, 11.521, -12.637], [0.805, 6.895, -12.388], [-5.588, 12.828, -12.391], [-0.022, 3.267, -12.416], [-5.111, 6.647, -10.846], [-4.686, 8.59, -10.677], [-3.716, 12.123, -10.542], [-1.887, 3.532, -10.513], [-1.183, 7.507, -10.414], [-2.362, 9.853, -10.534], [1.879, 2.961, -10.462], [-0.217, 1.242, -10.264], [-6.18, 11.017, -10.105], [0.155, 5.302, -9.988], [-3.359, 5.997, -10.062], [-0.012, 3.269, -9.711], [-6.431, 9.026, -9.711], [-3.003, 8.184, -9.626], [-3.005, 3.558, -7.922], [-1.479, 6.228, -7.899], [-4.607, 11.535, -7.927], [1.511, 0.906, -7.917], [-6.201, 8.866, -7.877], [0.015, 3.46, -7.859], [-3.074, 8.749, -7.848], [3.061, 3.54, -7.93], [-3.03, 5.325, -7.261], [0.047, 5.297, -7.331], [-6.17, 10.656, -7.278], [-0.004, -0.018, -7.255], [-3.097, 10.589, -7.273], [-1.531, 2.65, -7.214], [1.552, 2.652, -7.211], [-4.66, 7.972, -7.226], [-1.515, 7.952, -7.174], [-4.624, 6.18, -7.839], [-6.16, 10.668, -5.362], [-4.635, 7.99, -5.344], [-3.09, 10.638, -5.365], [-3.059, 5.331, -5.351], [-1.527, 7.981, -5.318], [-1.537, 2.661, -5.343], [0.017, 5.323, -5.376], [0.0, 0.001, -5.357], [1.549, 2.662, -5.342], [1.537, 0.887, -4.717], [-6.17, 8.883, -4.727], [-4.618, 11.542, -4.727], [-4.604, 6.214, -4.71], [-3.08, 8.869, -4.714], [1.538, 6.218, -4.727], [-1.521, 6.203, -4.719], [3.082, 3.552, -4.71], [0.005, 3.556, -4.724], [1.538, 0.888, -2.831], [-6.153, 8.882, -2.831], [-4.615, 11.546, -2.831], [-4.615, 6.217, -2.831], [-3.077, 8.882, -2.831], [1.538, 6.217, -2.831], [-1.538, 6.217, -2.831], [3.077, 3.553, -2.831], [0.0, 3.553, -2.831], [0.0, 1.776, -2.204], [-7.692, 9.77, -2.204], [-6.153, 12.434, -2.204], [-1.538, 9.77, -2.204], [-4.615, 9.77, -2.204], [0.0, 7.105, -2.204], [-3.077, 7.105, -2.204], [1.538, 4.441, -2.204], [-1.538, 4.441, -2.204], [0.0, 1.776, -0.317], [-7.692, 9.77, -0.317], [-6.153, 12.434, -0.317], [-1.538, 9.77, -0.317], [-4.615, 9.77, -0.317], [0.0, 7.105, -0.317], [-3.077, 7.105, -0.317], [1.538, 4.441, -0.317], [-1.538, 4.441, -0.317], [-6.153, 10.658, 0.307], [-4.615, 7.993, 0.307], [-3.077, 10.658, 0.307], [-3.077, 5.329, 0.307], [-1.538, 7.993, 0.307], [-1.538, 2.664, 0.307], [0.0, 5.329, 0.307], [0.0, 0.0, 0.307], [1.538, 2.664, 0.307], [-6.153, 10.658, 2.2], [-4.615, 7.993, 2.2], [-3.077, 10.658, 2.2], [-3.077, 5.329, 2.2], [-1.538, 7.993, 2.2], [-1.538, 2.664, 2.2], [0.0, 5.329, 2.2], [0.0, 0.0, 2.2], [1.538, 2.664, 2.2], [0.0, 1.776, 2.831], [-7.692, 9.77, 2.831], [-6.153, 12.434, 2.831], [-1.538, 9.77, 2.831], [-4.615, 9.77, 2.831], [0.0, 7.105, 2.831], [-3.077, 7.105, 2.831], [1.538, 4.441, 2.831], [-1.538, 4.441, 2.831], [0.002, 1.776, 4.716], [-7.69, 9.769, 4.72], [-6.153, 12.432, 4.713], [-1.539, 9.769, 4.722], [-4.615, 9.766, 4.72], [-0.001, 7.106, 4.721], [-3.076, 7.103, 4.723], [1.538, 4.441, 4.714], [-1.536, 4.442, 4.721], [1.541, 0.888, 5.342], [-6.152, 8.879, 5.354], [-4.615, 11.542, 5.338], [-4.617, 6.218, 5.354], [-3.076, 8.877, 5.352], [1.538, 6.219, 5.341], [-1.538, 6.218, 5.356], [3.076, 3.551, 5.331], [0.003, 3.554, 5.342], [3.075, 3.549, 7.213], [-4.622, 11.542, 7.222], [1.539, 6.214, 7.226], [-4.614, 6.217, 7.245], [-3.075, 8.878, 7.243], [1.542, 0.889, 7.231], [0.007, 3.551, 7.232], [-6.154, 8.882, 7.248], [-1.534, 6.217, 7.252], [4.611, 2.661, 7.822], [-1.535, 2.659, 7.824], [-3.081, 5.326, 7.861], [-3.087, 10.652, 7.854], [-6.153, 10.659, 7.86], [1.544, 2.664, 7.855], [0.007, 5.327, 7.862], [-4.61, 7.991, 7.88], [-1.535, 7.999, 7.886], [4.605, 2.666, 9.705], [-1.52, 2.657, 9.708], [-3.067, 5.31, 9.754], [-3.088, 10.661, 9.744], [0.054, 5.32, 9.761], [-6.146, 10.68, 9.762], [1.572, 2.68, 9.759], [-4.602, 8.032, 9.78], [-1.499, 7.982, 9.79], [1.518, 0.878, 10.356], [3.117, 3.574, 10.37], [-1.52, 6.196, 10.375], [-4.605, 11.579, 10.392], [-3.016, 3.545, 10.38], [-6.172, 8.89, 10.362], [0.0, 3.535, 10.37], [-4.582, 6.232, 10.451], [-3.048, 8.899, 10.444], [0.256, 1.842, 11.938], [-7.597, 9.896, 11.974], [-1.274, 4.585, 11.979], [-2.829, 6.952, 12.024], [-6.06, 7.399, 12.008], [-5.358, 11.521, 12.345], [2.601, 3.268, 12.342], [1.273, 5.662, 12.359], [-0.205, 7.842, 12.373], [-3.953, 9.257, 12.381], [4.493, 2.732, 14.071], [0.657, 3.742, 14.092], [-2.928, 4.925, 14.133], [-5.843, 9.601, 14.146], [-2.057, 8.545, 14.194], [2.08, 1.387, 14.328], [-1.583, 2.464, 14.331], [-3.45, 10.957, 14.375], [-4.393, 7.266, 14.363], [-0.646, 6.126, 14.383], [-0.206, 8.027, 16.263], [-1.124, 4.304, 16.278], [-7.608, 10.171, 16.282], [-3.912, 9.114, 16.282], [2.565, 3.24, 16.237], [-6.216, 7.773, 16.293], [-2.528, 6.708, 16.278], [0.259, 1.909, 16.261], [-5.302, 11.509, 16.245], [1.19, 5.632, 16.251], [-4.367, 7.242, 18.187], [-0.666, 6.172, 18.173], [2.102, 1.38, 18.174], [-3.458, 10.972, 18.198], [-1.592, 2.427, 18.173], [-2.062, 8.578, 18.388], [-2.974, 4.836, 18.377], [4.412, 2.706, 18.394], [-5.764, 9.641, 18.401], [0.714, 3.762, 18.381], [-0.219, 8.047, 20.271], [-1.128, 4.292, 20.274], [-7.592, 10.17, 20.324], [-3.914, 9.117, 20.303], [2.558, 3.22, 20.291], [-6.22, 7.781, 20.508], [-2.531, 6.721, 20.455], [0.255, 1.878, 20.505], [-5.285, 11.506, 20.519], [1.178, 5.625, 20.472], [-2.082, 8.585, 22.412], [-2.992, 4.859, 22.324], [4.402, 2.695, 22.458], [-5.728, 9.646, 22.452], [0.72, 3.728, 22.389], [-3.42, 10.983, 22.445], [-4.38, 7.257, 22.413], [-1.583, 2.401, 22.386], [2.09, 1.362, 22.473], [-0.695, 6.184, 22.324]]}}, {"contact_face": "(001)", "contact_strains_percent": [-1.7, -5.9], "area_angstrom2": 65.6, "formula": "C72Al45Si73Ti24", "electron_barrier_eV": 2.04, "hole_barrier_eV": 0.87, "interface_energy_J_per_m2": 1.53, "rough_electron_barrier_at_the_opposite_face_eV": 0.59, "k_mesh": [4, 4, 1], "largest_force_eV_per_angstrom": 0.027, "relaxation_settled": true, "thickest_mixed_layer_angstrom": 0.0, "contact_atoms": 69, "contact_atoms_over_3.6_angstrom_from_the_semiconductors": 50, "structure_from_the_learned_potential": {"lattice_angstrom": [[-3.077, 5.329, 0.0], [-7.692, -7.993, 0.0], [-0.377, -1.35, 39.181]], "species": ["Al", "Al", "Al", "Al", "Al", "Al", "Al", "Al", "Al", "Al", "Al", "Ti", "Ti", "Ti", "Ti", "Ti", "Ti", "Si", "Si", "Si", "Si", "Si", "Si", "Si", "Si", "C", "C", "C", "C", "C", "C", "C", "C", "Si", "Si", "Si", "Si", "Si", "Si", "Si", "Si", "C", "C", "C", "C", "C", "C", "C", "C", "Si", "Si", "Si", "Si", "Si", "Si", "Si", "Si", "C", "C", "C", "C", "C", "C", "C", "C", "Si", "Si", "Si", "Si", "Si", "Si", "Si", "Si", "C", "C", "C", "C", "C", "C", "C", "C", "Si", "Si", "Si", "Si", "Si", "Si", "Si", "Si", "C", "C", "C", "C", "C", "C", "C", "C", "Si", "Si", "Si", "Si", "Si", "Si", "Si", "Si", "C", "C", "C", "C", "C", "C", "C", "C", "Si", "Si", "Si", "Si", "Si", "Si", "Si", "Si", "C", "C", "C", "C", "C", "C", "C", "C", "Si", "Si", "Si", "Si", "Si", "Si", "Si", "Si", "C", "C", "C", "C", "C", "C", "C", "C", "Si", "Si", "Si", "Si", "Si", "Si", "Si", "Si", "C", "C", "C", "C", "C", "C", "C", "C", "Al", "Al", "Al", "Al", "Si", "Al", "Al", "Al", "Ti", "Ti", "Ti", "Ti", "Al", "Al", "Al", "Ti", "Ti", "Al", "Al", "Al", "Al", "Al", "Al", "Al", "Al", "Al", "Ti", "Ti", "Ti", "Ti", "Ti", "Ti", "Al", "Al", "Al", "Al", "Al", "Al", "Al", "Al", "Al", "Al", "Al", "Al", "Ti", "Ti", "Ti", "Ti", "Ti", "Ti", "Al", "Al", "Al"], "cartesian_positions_angstrom": [[-3.486, -3.071, -14.616], [-8.678, -5.775, -14.615], [-6.145, -3.135, -14.601], [-3.539, -0.442, -14.597], [-6.014, -5.709, -14.591], [-0.882, -0.397, -14.6], [-8.864, -3.08, -14.58], [-6.358, -0.437, -14.57], [-3.785, 2.241, -14.541], [-2.841, 3.687, -12.51], [-4.782, 0.721, -12.491], [-7.684, -4.393, -12.418], [-4.552, -4.447, -12.415], [-1.837, 0.91, -12.347], [-9.299, -1.793, -12.291], [-2.956, -1.77, -12.262], [-6.051, -1.773, -12.259], [-7.731, -6.208, -10.406], [-7.689, -0.891, -10.398], [-6.142, -3.571, -10.394], [-6.124, 1.757, -10.354], [-1.505, -0.878, -10.362], [-9.247, -3.56, -10.35], [-4.583, -0.867, -10.34], [-3.126, 1.801, -10.349], [-9.249, -1.766, -9.806], [-7.695, -4.438, -9.798], [-6.141, -1.784, -9.797], [-4.605, -4.449, -9.791], [-1.564, 0.904, -9.78], [-3.05, -1.782, -9.769], [-3.078, 3.56, -9.7], [-4.614, 0.889, -9.683], [-9.238, -1.771, -7.89], [-6.149, -1.778, -7.886], [-7.694, -4.439, -7.881], [-4.608, -4.443, -7.878], [-1.55, 0.896, -7.87], [-3.065, -1.778, -7.863], [-3.079, 3.557, -7.83], [-4.612, 0.888, -7.82], [-7.695, -2.662, -7.281], [-6.152, -5.325, -7.278], [-4.612, -2.667, -7.269], [-7.694, -7.979, -7.258], [-6.159, -0.009, -7.253], [-9.224, -5.327, -7.252], [-3.07, -0.006, -7.242], [-4.616, 2.667, -7.228], [-7.691, -2.662, -5.361], [-6.156, -0.004, -5.348], [-4.616, 2.666, -5.335], [-6.152, -5.328, -5.359], [-4.614, -2.665, -5.354], [-3.072, -0.003, -5.341], [-9.225, -5.328, -5.347], [0.001, 0.006, -5.35], [-9.228, -1.774, -4.731], [-4.616, -4.441, -4.729], [-3.079, -1.778, -4.72], [-7.688, -4.437, -4.731], [-6.153, -1.779, -4.73], [-4.616, 0.885, -4.723], [-3.074, 3.556, -4.724], [-1.537, 0.89, -4.722], [-9.23, -1.776, -2.831], [-4.615, -4.441, -2.831], [-3.077, -1.776, -2.831], [-7.692, -4.441, -2.831], [-6.153, -1.776, -2.831], [-4.615, 0.888, -2.831], [-3.077, 3.553, -2.831], [-1.538, 0.888, -2.831], [-7.692, -6.217, -2.204], [-6.153, -3.553, -2.204], [-4.615, -0.888, -2.204], [-9.23, -3.553, -2.204], [-7.692, -0.888, -2.204], [-6.153, 1.776, -2.204], [-1.538, -0.888, -2.204], [-3.077, 1.776, -2.204], [-7.692, -6.217, -0.317], [-6.153, -3.553, -0.317], [-4.615, -0.888, -0.317], [-9.23, -3.553, -0.317], [-7.692, -0.888, -0.317], [-6.153, 1.776, -0.317], [-1.538, -0.888, -0.317], [-3.077, 1.776, -0.317], [-7.692, -2.664, 0.307], [-6.153, 0.0, 0.307], [-4.615, 2.664, 0.307], [-6.153, -5.329, 0.307], [-4.615, -2.664, 0.307], [-3.077, 0.0, 0.307], [-9.23, -5.329, 0.307], [0.0, 0.0, 0.307], [-7.692, -2.664, 2.2], [-6.153, 0.0, 2.2], [-4.615, 2.664, 2.2], [-6.153, -5.329, 2.2], [-4.615, -2.664, 2.2], [-3.077, 0.0, 2.2], [-9.23, -5.329, 2.2], [0.0, 0.0, 2.2], [-7.692, -6.217, 2.831], [-6.153, -3.553, 2.831], [-4.615, -0.888, 2.831], [-9.23, -3.553, 2.831], [-7.692, -0.888, 2.831], [-6.153, 1.776, 2.831], [-1.538, -0.888, 2.831], [-3.077, 1.776, 2.831], [-7.691, -6.219, 4.725], [-6.156, -3.557, 4.723], [-4.616, -0.89, 4.72], [-9.23, -3.556, 4.728], [-7.694, -0.891, 4.721], [-6.153, 1.775, 4.72], [-1.537, -0.887, 4.727], [-3.075, 1.776, 4.724], [-9.231, -1.778, 5.35], [-4.616, -4.444, 5.341], [-3.079, -1.778, 5.341], [-7.692, -4.446, 5.358], [-6.156, -1.78, 5.342], [-4.615, 0.886, 5.339], [-3.075, 3.551, 5.354], [-1.537, 0.892, 5.353], [-4.614, -4.447, 7.232], [-4.611, 0.885, 7.232], [-3.081, -1.78, 7.235], [-6.162, -1.783, 7.236], [-9.23, -1.783, 7.25], [-1.537, 0.896, 7.254], [-3.076, 3.552, 7.255], [-7.691, -4.449, 7.263], [-4.622, 2.66, 7.844], [-6.153, -0.002, 7.843], [-3.07, -0.003, 7.846], [-4.626, -2.676, 7.85], [-7.697, -2.673, 7.863], [-0.003, 0.001, 7.868], [-6.138, -5.336, 7.882], [-9.231, -5.322, 7.903], [-6.125, -0.004, 9.741], [-4.641, 2.652, 9.745], [-4.634, -2.664, 9.751], [-3.062, -0.005, 9.751], [-7.697, -2.68, 9.768], [-0.017, -0.004, 9.778], [-6.127, -5.356, 9.793], [-9.233, -5.313, 9.846], [-4.592, 0.876, 10.316], [-6.174, -1.766, 10.331], [-3.108, -1.782, 10.336], [-9.237, -1.809, 10.39], [-3.132, 3.549, 10.397], [-1.539, 0.897, 10.395], [-7.644, -4.439, 10.409], [-4.565, -4.436, 10.422], [-6.522, -1.69, 12.286], [-3.524, -1.798, 12.298], [-4.359, 0.905, 12.291], [-3.688, 3.651, 12.331], [-4.237, -4.39, 12.353], [-7.105, -4.51, 12.344], [-9.453, -1.908, 12.398], [-1.447, 0.977, 12.411], [-5.362, -3.074, 14.287], [-8.108, -0.516, 14.33], [-5.506, 2.175, 14.338], [-2.739, -0.353, 14.392], [-8.028, -3.141, 14.376], [-2.831, 2.263, 14.384], [-5.405, -0.454, 14.357], [-7.88, -5.762, 14.506], [-2.968, 4.882, 14.519], [-9.455, -1.734, 16.464], [-4.362, 3.583, 16.437], [-6.914, 0.911, 16.372], [-9.269, -4.435, 16.444], [-4.15, 0.902, 16.392], [-6.703, -1.786, 16.376], [-1.387, 0.86, 16.472], [-3.948, -1.81, 16.378], [-6.487, -4.461, 16.423], [-2.952, 4.818, 18.463], [-5.525, 2.152, 18.441], [-8.067, -0.496, 18.45], [-7.893, -5.7, 18.46], [-2.785, -0.387, 18.453], [-5.326, -3.041, 18.447], [-2.868, 2.214, 18.468], [-5.427, -0.445, 18.434], [-7.979, -3.099, 18.462], [-9.468, -1.739, 20.485], [-4.351, 3.576, 20.487], [-6.912, 0.921, 20.484], [-9.273, -4.445, 20.496], [-4.147, 0.885, 20.503], [-6.697, -1.762, 20.495], [-1.373, 0.855, 20.484], [-3.939, -1.802, 20.488], [-6.502, -4.466, 20.486], [-2.936, 4.83, 22.495], [-5.546, 2.158, 22.516], [-8.083, -0.49, 22.526], [-7.904, -5.726, 22.521], [-2.733, -0.385, 22.523], [-5.336, -3.045, 22.502], [-2.873, 2.221, 22.579], [-5.416, -0.445, 22.597], [-7.984, -3.108, 22.522]]}, "structure_relaxed_in_r2scan": {"lattice_angstrom": [[-3.077, 5.329, 0.0], [-7.692, -7.993, 0.0], [-0.327, -1.344, 39.263]], "species": ["Al", "Al", "Al", "Al", "Al", "Al", "Al", "Al", "Al", "Al", "Al", "Ti", "Ti", "Ti", "Ti", "Ti", "Ti", "Si", "Si", "Si", "Si", "Si", "Si", "Si", "Si", "C", "C", "C", "C", "C", "C", "C", "C", "Si", "Si", "Si", "Si", "Si", "Si", "Si", "Si", "C", "C", "C", "C", "C", "C", "C", "C", "Si", "Si", "Si", "Si", "Si", "Si", "Si", "Si", "C", "C", "C", "C", "C", "C", "C", "C", "Si", "Si", "Si", "Si", "Si", "Si", "Si", "Si", "C", "C", "C", "C", "C", "C", "C", "C", "Si", "Si", "Si", "Si", "Si", "Si", "Si", "Si", "C", "C", "C", "C", "C", "C", "C", "C", "Si", "Si", "Si", "Si", "Si", "Si", "Si", "Si", "C", "C", "C", "C", "C", "C", "C", "C", "Si", "Si", "Si", "Si", "Si", "Si", "Si", "Si", "C", "C", "C", "C", "C", "C", "C", "C", "Si", "Si", "Si", "Si", "Si", "Si", "Si", "Si", "C", "C", "C", "C", "C", "C", "C", "C", "Si", "Si", "Si", "Si", "Si", "Si", "Si", "Si", "C", "C", "C", "C", "C", "C", "C", "C", "Al", "Al", "Al", "Al", "Si", "Al", "Al", "Al", "Ti", "Ti", "Ti", "Ti", "Al", "Al", "Al", "Ti", "Ti", "Al", "Al", "Al", "Al", "Al", "Al", "Al", "Al", "Al", "Ti", "Ti", "Ti", "Ti", "Ti", "Ti", "Al", "Al", "Al", "Al", "Al", "Al", "Al", "Al", "Al", "Al", "Al", "Al", "Ti", "Ti", "Ti", "Ti", "Ti", "Ti", "Al", "Al", "Al"], "cartesian_positions_angstrom": [[-3.539, -3.071, -14.597], [-8.728, -5.782, -14.597], [-6.206, -3.134, -14.633], [-3.603, -0.439, -14.581], [-6.042, -5.713, -14.609], [-0.927, -0.42, -14.586], [-8.914, -3.095, -14.58], [-6.389, -0.426, -14.579], [-3.834, 2.238, -14.544], [-2.855, 3.681, -12.528], [-4.762, 0.733, -12.504], [-7.694, -4.41, -12.393], [-4.542, -4.466, -12.384], [-1.786, 0.906, -12.279], [-9.337, -1.776, -12.292], [-2.967, -1.762, -12.246], [-5.96, -1.787, -12.298], [-7.736, -6.205, -10.416], [-7.681, -0.916, -10.452], [-6.134, -3.579, -10.436], [-6.121, 1.75, -10.364], [-1.488, -0.882, -10.37], [-9.266, -3.57, -10.373], [-4.567, -0.846, -10.356], [-3.14, 1.808, -10.363], [-9.247, -1.774, -9.815], [-7.697, -4.432, -9.803], [-6.125, -1.789, -9.813], [-4.598, -4.471, -9.803], [-1.563, 0.906, -9.776], [-3.043, -1.781, -9.772], [-3.075, 3.558, -9.671], [-4.617, 0.894, -9.66], [-9.235, -1.772, -7.903], [-6.142, -1.778, -7.903], [-7.693, -4.438, -7.894], [-4.603, -4.45, -7.895], [-1.544, 0.895, -7.875], [-3.06, -1.777, -7.869], [-3.076, 3.558, -7.82], [-4.612, 0.891, -7.812], [-7.689, -2.658, -7.286], [-6.15, -5.324, -7.283], [-4.606, -2.67, -7.275], [-7.689, -7.976, -7.25], [-6.155, -0.012, -7.249], [-9.219, -5.326, -7.246], [-3.066, -0.004, -7.237], [-4.613, 2.669, -7.216], [-7.69, -2.662, -5.368], [-6.156, -0.006, -5.35], [-4.616, 2.668, -5.332], [-6.15, -5.326, -5.366], [-4.613, -2.666, -5.361], [-3.07, -0.002, -5.342], [-9.222, -5.328, -5.348], [0.004, 0.01, -5.35], [-9.224, -1.772, -4.733], [-4.615, -4.441, -4.731], [-3.08, -1.778, -4.719], [-7.687, -4.438, -4.733], [-6.153, -1.781, -4.732], [-4.615, 0.885, -4.723], [-3.072, 3.558, -4.724], [-1.536, 0.89, -4.72], [-9.23, -1.776, -2.831], [-4.615, -4.441, -2.831], [-3.077, -1.776, -2.831], [-7.692, -4.441, -2.831], [-6.153, -1.776, -2.831], [-4.615, 0.888, -2.831], [-3.077, 3.553, -2.831], [-1.538, 0.888, -2.831], [-7.692, -6.217, -2.204], [-6.153, -3.553, -2.204], [-4.615, -0.888, -2.204], [-9.23, -3.553, -2.204], [-7.692, -0.888, -2.204], [-6.153, 1.776, -2.204], [-1.538, -0.888, -2.204], [-3.077, 1.776, -2.204], [-7.692, -6.217, -0.317], [-6.153, -3.553, -0.317], [-4.615, -0.888, -0.317], [-9.23, -3.553, -0.317], [-7.692, -0.888, -0.317], [-6.153, 1.776, -0.317], [-1.538, -0.888, -0.317], [-3.077, 1.776, -0.317], [-7.692, -2.664, 0.307], [-6.153, 0.0, 0.307], [-4.615, 2.664, 0.307], [-6.153, -5.329, 0.307], [-4.615, -2.664, 0.307], [-3.077, 0.0, 0.307], [-9.23, -5.329, 0.307], [0.0, 0.0, 0.307], [-7.692, -2.664, 2.2], [-6.153, 0.0, 2.2], [-4.615, 2.664, 2.2], [-6.153, -5.329, 2.2], [-4.615, -2.664, 2.2], [-3.077, 0.0, 2.2], [-9.23, -5.329, 2.2], [0.0, 0.0, 2.2], [-7.692, -6.217, 2.831], [-6.153, -3.553, 2.831], [-4.615, -0.888, 2.831], [-9.23, -3.553, 2.831], [-7.692, -0.888, 2.831], [-6.153, 1.776, 2.831], [-1.538, -0.888, 2.831], [-3.077, 1.776, 2.831], [-7.691, -6.217, 4.725], [-6.154, -3.554, 4.724], [-4.615, -0.889, 4.72], [-9.228, -3.554, 4.727], [-7.692, -0.889, 4.722], [-6.152, 1.776, 4.72], [-1.536, -0.887, 4.727], [-3.074, 1.777, 4.724], [-9.229, -1.775, 5.346], [-4.614, -4.442, 5.339], [-3.077, -1.777, 5.339], [-7.689, -4.444, 5.353], [-6.154, -1.777, 5.341], [-4.612, 0.887, 5.338], [-3.073, 3.553, 5.349], [-1.535, 0.893, 5.349], [-4.612, -4.442, 7.228], [-4.608, 0.888, 7.228], [-3.076, -1.776, 7.231], [-6.158, -1.777, 7.233], [-9.229, -1.78, 7.242], [-1.534, 0.896, 7.247], [-3.073, 3.553, 7.248], [-7.691, -4.444, 7.254], [-4.618, 2.663, 7.841], [-6.15, 0.005, 7.843], [-3.066, 0.001, 7.844], [-4.621, -2.67, 7.845], [-7.694, -2.665, 7.855], [0.001, 0.001, 7.864], [-6.137, -5.331, 7.87], [-9.227, -5.322, 7.891], [-6.128, 0.0, 9.737], [-4.633, 2.652, 9.737], [-4.63, -2.654, 9.74], [-3.062, -0.001, 9.745], [-7.698, -2.669, 9.756], [-0.01, -0.003, 9.769], [-6.136, -5.35, 9.772], [-9.23, -5.322, 9.822], [-4.597, 0.875, 10.329], [-6.17, -1.762, 10.339], [-3.102, -1.78, 10.331], [-9.236, -1.798, 10.391], [-3.117, 3.54, 10.382], [-1.537, 0.891, 10.394], [-7.655, -4.431, 10.388], [-4.577, -4.432, 10.411], [-6.522, -1.716, 12.269], [-3.427, -1.817, 12.274], [-4.363, 0.921, 12.279], [-3.61, 3.687, 12.302], [-4.353, -4.384, 12.318], [-7.215, -4.55, 12.314], [-9.456, -1.876, 12.383], [-1.422, 0.966, 12.393], [-5.349, -3.073, 14.297], [-8.095, -0.509, 14.325], [-5.519, 2.168, 14.34], [-2.746, -0.353, 14.385], [-8.034, -3.137, 14.346], [-2.827, 2.268, 14.366], [-5.398, -0.459, 14.352], [-7.866, -5.759, 14.498], [-2.984, 4.891, 14.509], [-9.459, -1.728, 16.47], [-4.369, 3.587, 16.448], [-6.913, 0.914, 16.393], [-9.272, -4.432, 16.446], [-4.143, 0.902, 16.414], [-6.705, -1.79, 16.404], [-1.388, 0.857, 16.483], [-3.945, -1.811, 16.394], [-6.482, -4.465, 16.44], [-2.954, 4.818, 18.486], [-5.526, 2.148, 18.48], [-8.063, -0.504, 18.483], [-7.895, -5.692, 18.477], [-2.784, -0.38, 18.492], [-5.325, -3.037, 18.483], [-2.869, 2.22, 18.495], [-5.424, -0.443, 18.471], [-7.982, -3.101, 18.491], [-9.471, -1.74, 20.525], [-4.352, 3.587, 20.535], [-6.922, 0.927, 20.528], [-9.274, -4.445, 20.54], [-4.145, 0.887, 20.554], [-6.7, -1.766, 20.538], [-1.364, 0.858, 20.527], [-3.932, -1.808, 20.537], [-6.507, -4.475, 20.526], [-2.944, 4.828, 22.554], [-5.568, 2.16, 22.572], [-8.08, -0.497, 22.582], [-7.9, -5.721, 22.593], [-2.714, -0.384, 22.58], [-5.344, -3.045, 22.55], [-2.881, 2.217, 22.656], [-5.408, -0.439, 22.666], [-7.989, -3.107, 22.589]]}}], "notes_on_the_results": {"notes": ["the search could add or remove atoms at the chemical potentials given, as if from a reservoir, and the interface energy includes what that gained; had the two crystals been their only source, with pure elements left over, the same cells would give 1.95 J/m², or less if those elements reacted in turn"]}, "run_times": ["structure search with the learned potential PET-MAD, 3 runs (197 to 228 atoms): 660 to 1,044 s each on 16 vCPUs (AMD EPYC, Intel Xeon).", "r²SCAN relaxation in our DFT code, 2 runs (214 to 228 atoms): 159 to 650 s each on 16 vCPUs (Intel Xeon).", "r²SCAN single point in our DFT code (228 atoms): 1,093 s on 16 vCPUs (Intel Xeon).", "r²SCAN single point in our DFT code (214 atoms): 135 s on 16 vCPUs (AMD EPYC)."]}